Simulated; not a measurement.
{"film": "amorphous InGaZnO₄ of low density (5.24 g/cm³)", "defect": "one added H", "method": "Plane-wave PAW DFT in VASP 6.6.1, with the potentials In_d, Ga_d_GW, Zn, O and H, at 450 eV, in a periodic amorphous cell of about 72 metal atoms, made self-consistent at the one k-point (¼, ¼, ¼). Each run begins with a rough one in PBEsol, which in a charged cell gives a BRMIX warning, as it starts from neutral atoms. Every run is a single point at a structure that r²SCAN relaxed in our DFT code, in a cell that a learned potential had quenched. A defect's structure is a minimum from a search about one site. It needn't be the lowest there, nor its charge the stable one. The cell has one defect for about 100 O, and a uniform background cancels any charge. Its O are matched to the perfect film's by the least movement, which also names any vacant site, and a distance from the defect is from the nearest of that site and its H. r²SCAN and LAK are meta-GGAs, and HSE06 is a screened hybrid. A shift is a core electron's binding energy, as XPS sees it, less its element's mean in the perfect cell. An initial-state shift has no hole, and is that of the depth of r²SCAN's 1s level, for the metals too. A shift with the hole comes from the cost in total energy of taking an electron from one atom's O 1s, In 3d, Ga 2p or Zn 2p shell and out of the cell, while the valence electrons relax, without spin, and the atoms and the other core electrons are held. That cost less the 1s level's depth is set against its mean over eight O, or two atoms of that metal, drawn at random from the perfect cell, and the difference is added to the initial-state shift. A defect's cell is aligned with the perfect one on the levels of the half of the atoms that lie furthest from the defect. The atoms described are any hydroxyl's O, the nearest metal to any H on metal and, where electrons are trapped, the nearby metal or pair of metals whose spheres gain most s electrons in r²SCAN. Beside an H, those must also match the metals that hold the electrons in our DFT code. If that leaves no O or no metal, the most changed one is added, which is that within 4 Å whose 1s level the defect moves most, up or down. In, Ga and Zn count as bonded to O within 2.65, 2.35 and 2.5 Å, and to H within 2.45, 2.2 and 2.25, and H to O within 1.3.", "film's_making": "The film is modelled by 8 cubic, periodic and stoichiometric cells of 168 atoms, with no surface and no hydrogen of their own. A learned potential cooled each from a melt, at 10 K/ps from 1,900 to 700 K, in a swollen box that it then released, which left it less dense, with wider voids. r²SCAN relaxed the cells to zero pressure, though a cube keeps a shear stress of about 1 GPa, and aged them: it put a vacancy (neutral, and +2) or a proton at each O, or a hydride beside each metal atom, relaxed, undid that and relaxed again, and kept any form that was over 0.04 eV lower with no O–O or metal–metal bond. A wider search can still find lower ones. A sputtered or ALD film isn't made so, and its structure may differ.", "known_errors": "An initial-state shift can have the wrong sign beside a defect: in our first 450 or so defects, r²SCAN's hole added 0.4 to 1.0 eV at a hydroxyl, and took 0.3 to 1.0 eV from a metal with trapped electrons, 0.2 ± 0.1 from a hydride's metal and 0.1 ± 0.2 from an O beside a vacancy. Beside a charged defect that was alone, with no free carriers, the shifts would be roughly 0.2 eV higher for each positive charge and lower for each negative one, which can be 100% of them, and that isn't added. The few drawn atoms leave the zero of the shifts with a hole unsure by about 0.04 eV, or 8% of a shift of 0.5 eV. In five defects' cells, a cutoff of 600 eV or four k-points moved r²SCAN's shifts by at most 0.01 eV, or 2% of their mean size. Between gases, such shifts were within about 5% of those of PySCF with all electrons, though each metal had only two or three gases. No larger cell was tried, and no second code has repeated a film.", "lab_check": "Against hydroxyls' measured O 1s shifts in eight crystalline hydroxides and oxyhydroxides, r²SCAN's were 14% (0.16 eV) off on average, mostly too small, which passes our bar of 25%. LAK's and HSE06's were 12% off. In amorphous InGaZnO₄, ZnGa₂O₄ and ZnAl₂O₄, seven separations of O 1s from a metal's line, less the same in that metal's own oxide, were 92% (0.23 eV) off in r²SCAN, which misses that bar, though the sources themselves scatter by 0.1 to 0.3 eV. The shifts of metal–metal bonds in GaSe and InSe had the right sign and were 33% too small, but are too few for a test. No shift at a vacancy or a hydride was checked.", "series": "XPS shifts: added H atoms in amorphous InGaZnO₄ of low density (5.24 g/cm³)", "cell": {"name": "cell 2, site 117", "atoms_with_no_defect": "In24 Ga24 Zn24 O96", "side_Å": 13.11, "film's_density_g/cm³": 5.24}, "charge": "−1", "hydrogen_is": "H on metal", "atoms_within_4_Å_of_the_defect_or_described_below,_by_their_numbers_in_this_cell,_xyz_in_Å": "H 168: 0.00 0.00 0.00; Ga 28: -0.80 1.20 -0.73; Zn 54: 1.19 -0.97 -0.88; O 132: -1.60 1.65 0.97; O 129: 1.30 0.62 -2.17; O 117: 2.61 -0.41 0.47; O 105: -1.54 0.41 -2.19; O 104: 1.05 -2.71 0.14; O 72: 0.71 0.84 2.71; Ga 40: -0.12 2.31 1.90; O 163: -1.97 -1.68 1.51; O 106: 1.40 2.64 0.82; O 124: 0.47 -1.84 -2.51; Zn 66: -2.59 0.18 1.89; O 102: -0.42 2.97 -1.15; Ga 39: -0.07 -0.23 -3.29; In 7: 2.76 1.31 1.58; Zn 62: -0.44 -0.69 3.45; In 4: 2.31 -2.10 1.78; In 5: -0.55 -3.38 1.50; O 85: 0.51 -2.28 2.95; Ga 34: 1.32 3.49 -0.82", "about_this_form": ["This form came from a search for H on metal, which usually isn't the lowest at this charge: in r²SCAN a hydroxyl beside a metal–metal bond is often lower."], "atoms": [{"line": "O 1s of atom 105", "is": "the most changed O within 4 Å", "neighbours_(and_how_many_O_each_metal_has)": "Ga at 1.82 Å (3 O), Zn at 1.92 Å (4 O), Ga at 1.95 Å (5 O)", "from_the_defect_Å": 2.71, "in_the_perfect_film": "Ga at 1.80 Å (4 O), Zn at 1.95 Å (4 O), Ga at 1.95 Å (5 O)", "moved_from_there_Å": 0.07, "initial-state_shift_in_r²SCAN_eV": -0.27, "of_which_the_change_from_the_perfect_film_eV": -0.29, "shift_with_the_hole_eV": {"r²SCAN": -0.08, "LAK": -0.06, "HSE06": -0.12}}, {"line": "Ga 2p of atom 28", "is": "the nearest metal to an H on metal", "neighbours": "O at 1.82, 1.86 and 1.94 Å; H at 1.62 Å; nearest metal Ga at 2.94 Å", "from_the_defect_Å": 1.62, "in_the_perfect_film": "O at 1.80, 1.82, 1.86 and 1.94 Å; nearest metal Zn at 2.76 Å", "moved_from_there_Å": 0.94, "initial-state_shift_in_r²SCAN_eV": 0.13, "of_which_the_change_from_the_perfect_film_eV": 0.21, "shift_with_the_hole_eV": {"r²SCAN": -0.01, "LAK": -0.02, "HSE06": 0.0}}], "other_atoms_within_4_Å": {"columns": "the atom (and its neighbours), its distance from the defect in Å, its initial-state shift in r²SCAN, and the change in that from the perfect film, in eV", "rows": ["Zn 54 (4 O and 1 H, was 4 O) 1.77 -0.18 -0.12", "O 132 (Ga2Zn) 2.50 0.18 0.14", "O 129 (Ga2Zn) 2.60 -0.57 0.04", "O 117 (In2Zn2) 2.69 0.10 -0.04", "O 104 (In3Zn) 2.92 -0.13 0.03", "O 72 (In2GaZn) 2.93 0.17 0.08", "Ga 40 (4 O) 2.99 0.30 0.24", "O 163 (In2Zn) 3.00 -0.06 0.12", "O 106 (InGa2) 3.10 0.15 0.13", "O 124 (InGaZn) 3.15 -0.50 0.01", "Zn 66 (4 O) 3.21 -0.03 0.10", "O 102 (Ga2Zn) 3.21 -0.10 0.17", "Ga 39 (5 O) 3.30 -0.60 -0.03", "In 7 (5 O) 3.44 -0.32 0.04", "Zn 62 (4 O) 3.55 -0.04 0.03", "In 4 (6 O) 3.60 -0.50 0.07", "In 5 (6 O) 3.74 0.09 0.07", "O 85 (In2Zn2) 3.77 -0.30 0.00", "Ga 34 (4 O) 3.82 -0.06 0.19"]}, "initial-state_shifts_in_r²SCAN_of_the_cell's_96_O": {"mean_change_from_the_perfect_film_of_the_11_within_4_Å_eV": 0.04, "greatest_eV": {"here": 1.02, "at_the_same_sites_in_the_perfect_film": 0.97}, "number_over_+0.8_eV": {"here": 1, "at_the_same_sites_in_the_perfect_film": 1}}, "rough_addition_to_the_shifts_beside_the_defect_if_it_were_alone,_with_no_background_or_free_carriers,_as_a_point_charge_in_the_film's_calculated_static_permittivity_eV": -0.26, "mean_seconds_for_one_hole_on_16_vCPUs,_with_the_last_two_starting_from_r²SCAN's_orbitals": {"the start in PBEsol": 261, "r²SCAN": 454, "LAK": 593, "HSE06": 2946}, "run_times": ["r²SCAN ground state, with core levels and field gradients, in VASP, 2 runs (168 to 169 atoms): 672 to 1,088 s each on 16 vCPUs (AMD EPYC).", "single points with a core hole in r²SCAN, then LAK, then HSE06, in VASP, 2 runs (169 atoms): 3,738 to 4,777 s each on 16 vCPUs (AMD EPYC).", "LAK ground state, with core levels and field gradients, in VASP (169 atoms): 592 s on 16 vCPUs (Intel Xeon).", "HSE06 ground state, with core levels and field gradients, in VASP (169 atoms): 2,959 s on 16 vCPUs (AMD EPYC)."]}